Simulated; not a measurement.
{"formula": "Rb2FeI4", "space_group": "P2_1", "property": "infrared spectrum", "method": {"name": "r²SCAN+U+rVV10 (U = 2.5 eV on Fe), from the harmonic vibrations at Γ and the Born charges, with those charges from Berry phases, and with the electronic permittivity in HSE06", "program": "dft", "known_error": "In our tests of r²SCAN on 200 measured infrared and Raman lines of 41 crystals, half of the frequencies were within 1.6% and nine in ten within 7%, soft ones worst, but no intensity was compared with a measurement; none of those tests was on a magnet."}, "notes": ["In our tests HSE06's electronic permittivity was 5% below the measured one in MnO, and 7 to 25% below PBEsol+U's in four oxides.", "By symmetry, the optical modes are 20A + 19B, seen in both Raman and infrared spectra.", "Only a few kinds of bond are examined in naming a mode's motion, so it may also stretch others.", "The lines are at their harmonic, transverse frequencies. Stability away from Γ wasn't calculated. Intensities are areas, averaged over directions and for a mole of the formula as it's written. A relative one has the largest as 100. Brackets give the direction of the field that is absorbed. Only the main shares of the kinetic energy are given.", "The values leave out spin–orbit coupling.", "The remaining notes are on the crystal's structure and ground state.", "In our tests on five chlorides and bromides, the gap in r²SCAN with a U was up to 1.5 eV too narrow.", "With spin–orbit coupling a gap in r²SCAN+U+rVV10 is usually too narrow, so it needn't be nearer the real one than the gap without.", "r²SCAN+U+rVV10 can choose the wrong magnetic order, or give one to a crystal that really has none."], "caution": "Some of these results are doubtful; see the notes after them.", "values": {"infrared_active_lines": 39, "strongest_line_cm-1": 208, "its_intensity_km_per_mol": 83.0, "total_intensity_km_per_mol": 403, "highest_polar_longitudinal_frequency_cm-1": 220, "lines": [{"frequency_cm-1": 18, "symmetry": "A (∥ b)", "relative_intensity": 16, "raman_active": true, "kinetic_energy": "I 72%, Rb 27%", "motion": "turns FeI₄ groups"}, {"frequency_cm-1": 21, "symmetry": "B (⊥ b)", "relative_intensity": 0, "raman_active": true, "kinetic_energy": "I 75%, Rb 25%", "motion": "turns FeI₄ groups"}, {"frequency_cm-1": 23, "symmetry": "A (∥ b)", "relative_intensity": 0, "raman_active": true, "kinetic_energy": "I 67%, Rb 28%"}, {"frequency_cm-1": 28, "symmetry": "B (⊥ b)", "relative_intensity": 0, "raman_active": true, "kinetic_energy": "I 86%", "motion": "shifts FeI₄ groups"}, {"frequency_cm-1": 29, "symmetry": "A (∥ b)", "relative_intensity": 0, "raman_active": true, "kinetic_energy": "I 98%", "motion": "turns FeI₄ groups"}, {"frequency_cm-1": 34, "symmetry": "A (∥ b)", "relative_intensity": 0, "raman_active": true, "kinetic_energy": "I 74%, Rb 16%", "motion": "shifts FeI₄ groups"}, {"frequency_cm-1": 35, "symmetry": "B (⊥ b)", "relative_intensity": 0, "raman_active": true, "kinetic_energy": "I 67%, Rb 31%"}, {"frequency_cm-1": 40, "symmetry": "A (∥ b)", "relative_intensity": 0, "raman_active": true, "kinetic_energy": "I 76%"}, {"frequency_cm-1": 43, "symmetry": "B (⊥ b)", "relative_intensity": 0, "raman_active": true, "kinetic_energy": "I 85%", "motion": "turns FeI₄ groups"}, {"frequency_cm-1": 45, "symmetry": "B (⊥ b)", "relative_intensity": 1, "raman_active": true, "kinetic_energy": "I 71%, Rb 24%"}, {"frequency_cm-1": 46, "symmetry": "A (∥ b)", "relative_intensity": 0, "raman_active": true, "kinetic_energy": "Rb 55%, I 43%"}, {"frequency_cm-1": 47, "symmetry": "B (⊥ b)", "relative_intensity": 3, "raman_active": true, "kinetic_energy": "I 67%, Rb 30%"}, {"frequency_cm-1": 47, "symmetry": "A (∥ b)", "relative_intensity": 0, "raman_active": true, "kinetic_energy": "I 57%, Rb 42%"}, {"frequency_cm-1": 52, "symmetry": "A (∥ b)", "relative_intensity": 0, "raman_active": true, "kinetic_energy": "Rb 49%, I 42%"}, {"frequency_cm-1": 53, "symmetry": "A (∥ b)", "relative_intensity": 0, "raman_active": true, "kinetic_energy": "I 89%", "motion": "bends FeI₄ groups"}, {"frequency_cm-1": 53, "symmetry": "B (⊥ b)", "relative_intensity": 0, "raman_active": true, "kinetic_energy": "I 52%, Rb 47%"}, {"frequency_cm-1": 55, "symmetry": "A (∥ b)", "relative_intensity": 0, "raman_active": true, "kinetic_energy": "I 70%, Rb 19%", "motion": "bends FeI₄ groups"}, {"frequency_cm-1": 56, "symmetry": "B (⊥ b)", "relative_intensity": 1, "raman_active": true, "kinetic_energy": "I 53%, Rb 41%"}, {"frequency_cm-1": 62, "symmetry": "B (⊥ b)", "relative_intensity": 0, "raman_active": true, "kinetic_energy": "I 69%, Rb 19%", "motion": "bends FeI₄ groups"}, {"frequency_cm-1": 64, "symmetry": "B (⊥ b)", "relative_intensity": 18, "raman_active": true, "kinetic_energy": "Rb 53%, I 38%"}, {"frequency_cm-1": 66, "symmetry": "A (∥ b)", "relative_intensity": 22, "raman_active": true, "kinetic_energy": "Rb 55%, I 44%"}, {"frequency_cm-1": 69, "symmetry": "B (⊥ b)", "relative_intensity": 23, "raman_active": true, "kinetic_energy": "Rb 61%, I 38%"}, {"frequency_cm-1": 69, "symmetry": "A (∥ b)", "relative_intensity": 15, "raman_active": true, "kinetic_energy": "Rb 52%, I 47%"}, {"frequency_cm-1": 69, "symmetry": "A (∥ b)", "relative_intensity": 0, "raman_active": true, "kinetic_energy": "Rb 72%, I 25%"}, {"frequency_cm-1": 70, "symmetry": "B (⊥ b)", "relative_intensity": 0, "raman_active": true, "kinetic_energy": "I 57%, Rb 43%"}, {"frequency_cm-1": 72, "symmetry": "A (∥ b)", "relative_intensity": 0, "raman_active": true, "kinetic_energy": "I 67%, Rb 28%", "motion": "bends FeI₄ groups"}, {"frequency_cm-1": 78, "symmetry": "B (⊥ b)", "relative_intensity": 48, "raman_active": true, "kinetic_energy": "Rb 74%, I 25%"}, {"frequency_cm-1": 79, "symmetry": "A (∥ b)", "relative_intensity": 0, "raman_active": true, "kinetic_energy": "Rb 55%, I 41%"}, {"frequency_cm-1": 79, "symmetry": "B (⊥ b)", "relative_intensity": 20, "raman_active": true, "kinetic_energy": "I 71%, Rb 22%", "motion": "bends FeI₄ groups"}, {"frequency_cm-1": 91, "symmetry": "B (⊥ b)", "relative_intensity": 13, "raman_active": true, "kinetic_energy": "Rb 67%, I 33%"}, {"frequency_cm-1": 93, "symmetry": "A (∥ b)", "relative_intensity": 0, "raman_active": true, "kinetic_energy": "Rb 52%, I 45%"}, {"frequency_cm-1": 126, "symmetry": "A (∥ b)", "relative_intensity": 0, "raman_active": true, "kinetic_energy": "I 99%", "motion": "stretches Fe–I symmetrically"}, {"frequency_cm-1": 126, "symmetry": "B (⊥ b)", "relative_intensity": 4, "raman_active": true, "kinetic_energy": "I 98%", "motion": "stretches Fe–I symmetrically"}, {"frequency_cm-1": 186, "symmetry": "A (∥ b)", "relative_intensity": 63, "raman_active": true, "kinetic_energy": "Fe 73%, I 27%", "motion": "stretches Fe–I antisymmetrically"}, {"frequency_cm-1": 188, "symmetry": "B (⊥ b)", "relative_intensity": 33, "raman_active": true, "kinetic_energy": "Fe 72%, I 27%", "motion": "stretches Fe–I antisymmetrically"}, {"frequency_cm-1": 197, "symmetry": "A (∥ b)", "relative_intensity": 21, "raman_active": true, "kinetic_energy": "Fe 74%, I 25%", "motion": "stretches Fe–I antisymmetrically"}, {"frequency_cm-1": 200, "symmetry": "B (⊥ b)", "relative_intensity": 75, "raman_active": true, "kinetic_energy": "Fe 73%, I 26%", "motion": "stretches Fe–I antisymmetrically"}, {"frequency_cm-1": 207, "symmetry": "A (∥ b)", "relative_intensity": 3, "raman_active": true, "kinetic_energy": "Fe 77%, I 23%", "motion": "stretches Fe–I antisymmetrically"}, {"frequency_cm-1": 208, "symmetry": "B (⊥ b)", "relative_intensity": 100, "raman_active": true, "kinetic_energy": "Fe 78%, I 22%", "motion": "stretches Fe–I antisymmetrically"}]}, "structure": {"cell": {"a": 7.684, "b": 8.155, "c": 10.189, "beta": 109.64}, "sites": [["Rb", "2a", 0.202, 0, 0.0432], ["Rb", "2a", 0.2796, -0.0058, 0.5785], ["Fe", "2a", 0.2106, 0.5207, 0.7917], ["I", "2a", 0.0008, 0.7548, 0.2684], ["I", "2a", 0.0329, 0.2656, 0.2756], ["I", "2a", 0.3826, 0.5432, 0.0655], ["I", "2a", 0.4169, 0.5263, 0.63]], "relaxed_in": "r²SCAN+U+rVV10 (U = 2.5 eV on Fe)", "starting_structure": "a calculated one from the Materials Project"}, "ground_state": {"method": "r²SCAN+U+rVV10", "program": "dft", "energy_above_hull_meV_per_atom": 0, "magnetic_order": "antiferromagnetic"}, "notes_on_the_results": {"notes": ["The Born charges, as means over directions and each element's atoms, are 1.23 for Rb, 1.84 for Fe and −1.08 for I. A line's dipole needn't follow from the mean Born charges, since their principal values run from −1.76 to −0.73 for I.", "The lowest vibration at Γ, at 18 cm⁻¹, is too near zero to tell whether the crystal would distort."]}, "run_times": {"this_property": ["r²SCAN+U+rVV10 finite-difference Γ-point phonons with their ground state (14 atoms, 24 k-points, spin-polarised): 25 min on 16 vCPUs (AMD EPYC).", "r²SCAN+U+rVV10 single point with Berry-phase polarisation, 43 runs (14 atoms, 48 k-points, spin-polarised): 40 to 72 s each on 16 vCPUs (AMD EPYC), summing to 34 min.", "HSE06 single point (14 atoms, 12 k-points, spin-polarised): 33 min on 16 vCPUs (AMD EPYC).", "HSE06 DFPT permittivity and Born charges with their ground state (14 atoms, 12 k-points, further k-points of its own for the field's response, spin-polarised): 23 min on 32 vCPUs (AMD EPYC).", "Together these used 37 vCPU-hours."]}}